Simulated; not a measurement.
{"formula": "LaAgCu2F8", "space_group": "I-4", "property": "orbital make-up of the electronic states", "method": {"name": "r²SCAN+U (U = 3 eV on Cu), with Löwdin's projections of the states", "program": "our DFT code", "known_error": "In our tests on eleven compounds of Cr to Ni, VASP's U, which acts on other orbitals than our DFT code's, gave the d states 1 to 9 points more of the valence edge, in one made the lowest empty state another band's, and moved the d states' centre up by up to 0.4 eV and the anion's p down by up to 0.6 in the five where those were compared, while another choice of orbitals often changes a share by 10 to 60% of itself."}, "notes": ["Our DFT code projects the states on free atoms' orbitals, made orthogonal by Löwdin's method, and our own script averages over energy, so counts and shares are approximate.", "A shell's centre is the mean energy of the middle 80% of its filled states, over all its element's atoms, and its marks are the means around their 10% and 90% points. Its count includes its share of the bonds, so a formally empty shell has one too.", "What a shell has below the lowest energy that is counted, as in the 2s bands of N, O and F, is left out, so its count can be short.", "Energies are from the valence-band top, and states are counted down to −12 eV. A shell may have gaps between its marks, so its centre is a mean and needn't be a level. Weight in a distant band can pull a mark far out, and the centre too.", "The U lowers the filled states of the shell that it acts on and raises the empty ones, so these figures depend on its size.", "The shares of the highest filled and the lowest empty state are means over any states that are degenerate with them. Those within 0.3 eV can differ, since a flatter band nearby can outweigh that state.", "The rest of the states lies in shells that aren't named, such as most elements' outer s, or in no orbital, as between the atoms. Most metals' empty p shells aren't projected on, so their neighbours' counts and shares take in part of that weight.", "The d shell of La is wide enough to take in part of the neighbours' states, so its weight in the filled states can be too high.", "The f shell of La is empty in the free atom, so its count is mixed in from other states, and its weight in the filled states depends much on the projection.", "The remaining notes are on the crystal's structure and ground state.", "In our tests on five chlorides and bromides, the gap in r²SCAN with a U was up to 1.5 eV too narrow. We have tested no fluoride, whose gap may be several eV too narrow.", "r²SCAN+U can choose the wrong magnetic order, or give one to a crystal that really has none.", "Where Cu is beyond divalent, the gap and the moments can be false: r²SCAN with a U gave both to LaCuO₃, whose films are paramagnetic metals (Wang et al., arXiv:2504.07369, 2025)."], "caution": "The crystal's structure or ground state is in some doubt; see the notes after the results.", "structure": {"cell": {"a": 5.682, "c": 10.367}, "sites": [["Ag", "2a", 0, 0, 0], ["La", "2c", 0, 0.5, 0.25], ["Cu", "2b", 0, 0, 0.5], ["Cu", "2d", 0, 0.5, 0.75], ["F", "8g", 0.1205, 0.2949, 0.4482], ["F", "8g", 0.1437, 0.7882, 0.795]], "relaxed_in": "r²SCAN+U (U = 3 eV on Cu)", "starting_structure": "a calculated one from the Alexandria database"}, "values": {"filled_shells": {"Ag 4d": {"electrons_per_atom": 9.9, "centre_eV": -0.45, "lower_mark_eV": -2.0, "upper_mark_eV": -0.1}, "La 5d": {"electrons_per_atom": 0.9, "centre_eV": -4.49, "lower_mark_eV": -5.8, "upper_mark_eV": -2.7}, "La 4f": {"electrons_per_atom": 0.2, "centre_eV": -3.67, "lower_mark_eV": -5.3, "upper_mark_eV": -2.3}, "Cu 3d": {"electrons_per_atom": 9.1, "centre_eV": -3.96, "lower_mark_eV": -6.1, "upper_mark_eV": -2.1}, "F 2p": {"electrons_per_atom": 5.6, "centre_eV": -3.77, "lower_mark_eV": -5.5, "upper_mark_eV": -2.2}}, "shares_within_0.3_eV_of_the_valence_band_top_percent": {"Ag 4d": 84, "F 2p": 14, "Cu 3d": 1, "the rest": 1}, "shares_within_0.3_eV_of_the_conduction_band_bottom_percent": {"Cu 3d": 76, "F 2p": 18, "La 5d": 1, "Ag 4d": 1, "La 4f": 1, "the rest": 3}, "shares_of_the_highest_filled_state_percent": {"Ag 4d": 81, "F 2p": 16, "Cu 3d": 2, "the rest": 1}, "shares_of_the_lowest_empty_state_percent": {"Cu 3d": 78, "F 2p": 16, "La 5d": 2, "the rest": 3}, "other_spins_edge_below_the_valence_band_top_eV": 0.02, "other_spins_edge_above_the_conduction_band_bottom_eV": 1.74, "top_and_bottom_have_opposite_spins": false}, "ground_state": {"method": "r²SCAN+U", "program": "our DFT code", "energy_above_hull_meV_per_atom": 93, "magnetic_order": "ferromagnetic", "kind_of_order_is_decided_in_this_method": false}, "notes_on_the_results": {"notes": ["The remaining notes are on the crystal's structure and ground state.", "The magnetic order is undecided, since the lowest states are too close to rank with confidence.", "The gap depends on the order: in r²SCAN+U and on the same k-points, another state, with opposed spins and no net moment, has a gap that is 0.06 eV wider.", "The electrons with a U may settle in several states, and this is the lowest that a search found in this cell."]}, "run_times": {"this_property": ["Our DFT code, r²SCAN+U single point with density of states (12 atoms, 5×5×5 k-mesh, 11×11×11 k-mesh for the density of states, spin-polarised): 62 s on 16 vCPUs (AMD EPYC)."]}}